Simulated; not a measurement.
{"formula": "Zr3Co2", "space_group": "C2/m", "property": "magnetocrystalline anisotropy and orbital moments", "method": {"name": "r²SCAN with spin–orbit coupling, in the projected form, by second variation, summed by tetrahedra, without the spins' canting", "program": "dft", "known_error": "On 20 ferromagnetic metals in our tests, given their measured structures and orders, it had the measured easy direction for 16 and the anisotropy constant within a factor of two for 10, but another order can reverse its sign. r²SCAN has no unique form for spins that can tilt. On 60 random magnets with small cells, in the DFT code but with smearing, older PAW data and coarser k-meshes, the spin–orbit part in its multicollinear form, which we trust less, differed from the projected form's by a median of 21%, and had the other sign for 6."}, "notes": ["The anisotropy is for 0 K, and includes the dipolar energy. We haven't tested the orbital moments against measurements.", "The remaining notes are on the crystal's structure and ground state.", "r²SCAN puts the magnetic metals Cr, Fe and Co too low in energy beside many of their compounds, so one that has been made can seem unstable, most of all where that element is among its competing phases.", "r²SCAN can give a metal moments that are too large, or that the real one lacks, and can choose the wrong order."], "caution": "The crystal's structure or ground state is in some doubt; see the notes after the results.", "structure": {"cell": {"a": 12.945, "b": 3.217, "c": 9.011, "beta": 106.92}, "sites": [["Zr", "4i", 0.0953, 0, 0.1689], ["Zr", "4i", 0.3526, 0, 0.1209], ["Zr", "4i", 0.3662, 0, 0.4973], ["Co", "4i", 0.029, 0, 0.6573], ["Co", "4i", 0.247, 0, 0.7329]], "relaxed_in": "r²SCAN", "starting_structure": "a calculated one, made by putting other elements into a structure from the Materials Project or the Crystallography Open Database and relaxing it with the learned potential PET-OMat"}, "values": {"anisotropy_constant_MJ_per_m3": 0.18, "anisotropy_energy_meV_per_magnetic_atom": 0.051, "easy_axis": "[−0.78 0 1]", "direction_is_clear_of_the_k_point_error": true, "spin_magnetisation_T": 0.06, "orbital_moments_μB": {"spins along [−0.78 0 1]": {"Zr1": -0.006, "Zr2": 0.0, "Co1": 0.046, "Co2": 0.038}, "spins along b": {"Zr1": 0.0, "Zr2": -0.004, "Co1": 0.037, "Co2": 0.028}}}, "ground_state": {"method": "r²SCAN", "program": "dft", "energy_above_hull_meV_per_atom": 63, "magnetic_order": "ferrimagnetic", "kind_of_order_is_decided_in_this_method": false}, "notes_on_the_results": {"notes": ["In the calculated order, spins are opposed in all of the Co1–Co2 pairs at 2.70 Å and in none of the Co1–Co1 pairs at 2.71 Å. An element's sites are numbered as they come in the structure. The real crystal's pattern can be another.", "Spin–orbit coupling is added to the collinear state by second variation. In r²SCAN the spin moments within atomic spheres are Zr1 0.06, Zr2 0.07, Co1 1.04, Co2 −0.81 μB.", "The easiest direction is [−0.78 0 1]. Spins along b cost 0.051 meV per magnetic atom more, and along [0.65 0 1], the hardest, 0.052. The barrier between the first two is K = 0.182 MJ/m³, to within about 0.009 from the k-points and how they are summed.", "In meV per magnetic atom, the energy along b less that along [−0.78 0 1] is made of +0.050 from spin–orbit coupling in second variation with smearing, +0.005 from removing the smearing and −0.004 from the dipolar fields between the atoms (without a sample's shape). Half the change in each element's spin–orbit energy is Zr +0.023, Co +0.026. That splits what two elements cause together equally between them, and would add up to the first part if second order were exact.", "Orbital moments are means over a site's atoms, projected on orthogonalised (Löwdin) atomic orbitals, in second variation, and positive where parallel to the atom's spin.", "The anisotropy field 2|K|/M would be 7.5 T and the hardness 7.82, but no field, magnetic hardness or energy product is given as a value where μ₀M is under 0.2 T.", "The dipolar part is summed over the spin density of the run without spin–orbit coupling. It leaves out each atom's field on itself, taking an atom to be all the points that lie nearest to it. With touching spheres as the atoms, it would be −0.003 meV per magnetic atom, in place of −0.004.", "In its projected form, r²SCAN sees the spin density only along the direction that is being tested, so a tilt of the spins away from that direction has no exchange field. Symmetry lets the spins cant when they lie along some of these directions. The projected form leaves out the energy of that canting, which can exceed the whole anisotropy, and reverse its sign.", "The finest k-mesh has 1,920 points. The directions' energies are summed on it by tetrahedra, which have no smearing but converge more slowly with the k-mesh. The density, the spin and orbital moments and the elements' shares have a Gaussian smearing of 0.1 eV. The PAW data and the cutoff, of 561 eV, are the defaults of the DFT code.", "The remaining notes are on the crystal's structure and ground state.", "The magnetic order is undecided, since the lowest states are too close to rank with confidence."]}, "run_times": {"this_property": ["r²SCAN single point (10 atoms, 240 k-points, spin-polarised): 45 s on 8 vCPUs (Intel Xeon).", "NumPy and SciPy, dipolar sum over the spin density: 6 s on 8 vCPUs (Intel Xeon).", "r²SCAN single point with force-theorem magnetic anisotropy, continued from the converged state (10 atoms, 240 k-points, 1,920-point k-mesh for the non-self-consistent bands, spin-polarised): 11 min on 8 vCPUs (Intel Xeon).", "Together these used 95 vCPU-minutes."]}}